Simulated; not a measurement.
{"formula": "Ca4AlSi3", "space_group": "Pmm2", "property": "electric field gradients and quadrupole couplings", "method": {"name": "r²SCAN", "program": "dft", "known_error": "In our tests on 74 crystals, 83 quadrupole couplings of various elements lay typically 10% from the measured ones, and within 25% four times in five, though small ones can be far off."}, "notes": ["The gradients are for atoms at rest. Vzz is the tensor's principal value of largest size. A coupling is the size of eQVzz/h, for the isotope's tabulated quadrupole moment Q (Stone, IAEA, INDC(NDS)-0833, 2021). A site's number counts its element's sites in the structure's order."], "caution": "Some of these results are doubtful; see the notes after them.", "structure": {"cell": {"a": 4.031, "b": 4.534, "c": 10.891}, "sites": [["Ca", "1a", 0, 0, 0], ["Ca", "1b", 0, 0.5, 0.4884], ["Ca", "1c", 0.5, 0, 0.2696], ["Ca", "1d", 0.5, 0.5, 0.7744], ["Al", "1a", 0, 0, 0.6953], ["Si", "1b", 0, 0.5, 0.1995], ["Si", "1c", 0.5, 0, 0.5578], ["Si", "1d", 0.5, 0.5, 0.0681]], "relaxed_in": "r²SCAN", "starting_structure": "a guess, made by putting other elements into a known structure and scaling its cell"}, "values": {"sites": {"Ca1": {"Vzz_1e21_V_per_m2": 0.7, "asymmetry": 0.17, "isotope": "43Ca", "quadrupole_coupling_size_MHz": 0.687, "highest_NQR_line_MHz": 0.147}, "Ca2": {"Vzz_1e21_V_per_m2": -0.4, "asymmetry": 0.6, "isotope": "43Ca", "quadrupole_coupling_size_MHz": 0.398, "highest_NQR_line_MHz": 0.082}, "Ca3": {"Vzz_1e21_V_per_m2": 0.75, "asymmetry": 0.0, "isotope": "43Ca", "quadrupole_coupling_size_MHz": 0.736, "highest_NQR_line_MHz": 0.158}, "Ca4": {"Vzz_1e21_V_per_m2": -1.67, "asymmetry": 0.3, "isotope": "43Ca", "quadrupole_coupling_size_MHz": 1.65, "highest_NQR_line_MHz": 0.351}, "Al": {"Vzz_1e21_V_per_m2": -0.93, "asymmetry": 0.52, "Vzz_axis": "along c", "isotope": "27Al", "quadrupole_coupling_size_MHz": 3.29, "highest_NQR_line_MHz": 0.942}, "Si1": {"Vzz_1e21_V_per_m2": 3.44, "asymmetry": 0.79}, "Si2": {"Vzz_1e21_V_per_m2": -0.24, "asymmetry": 0.12}, "Si3": {"Vzz_1e21_V_per_m2": 3.43, "asymmetry": 0.87}}}, "ground_state": {"method": "r²SCAN", "program": "dft", "energy_above_hull_meV_per_atom": 11, "magnetic_order": "none"}, "notes_on_the_results": {"notes": ["By Löwdin's projections, Al's p orbital along the axis of Vzz holds 0.93 electrons, and the two across it 0.81 each on average. These counts move charge from anions to cations, so they compare only between sites with like neighbours, and to about 0.03 electron. In our tests an imbalance of under 0.2 electron followed the gradient poorly.", "At Ca1, Ca2, Ca3, Ca4, Si1, Si2 and Si3, a coarser mesh of k-points may change the gradient by up to a quarter, or by 0.04 × 10²¹ V/m² where it is small.", "Where the asymmetry is near 1, Vzz's sign and axis say little."]}, "run_times": {"this_property": ["r²SCAN single point with electric field gradients, 2 runs (8 atoms): 10 s (880 k-points) and 20 s (1,950 k-points) on 16 vCPUs (AMD EPYC).", "r²SCAN single point (8 atoms, 432 k-points): 18 s on 4 vCPUs (AMD EPYC).", "Together these used 9.2 vCPU-minutes."]}}